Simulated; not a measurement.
{"step": "Rh(CH2CHCH2)(CO)2* → Rh(CO)2* + CH2CHCH2*", "covered_by": "CH3CH(CH2)CH3*, 2 in the cell, or 2.0 a nm²", "abbreviations": {"CH3CH(CH2)CH3": "isobutyl, C4H9"}, "face": "RhAl(110)", "about": "Part of a network of reactions for the thermal atomic layer deposition of RhAl on itself. The slab was cut from the crystal at rev-vdW-DF2's lattice (a = 2.990 Å), and is 6.4 Å thick, with its lowest 50% of atoms held and Al and Rh outermost. In rev-vdW-DF2 it had the lowest surface energy of 8 endings of 5 low-index faces that aren't polar, each in its smallest cell, at chemical potentials midway between those of the film's equilibria with its two neighbouring solids. In rev-vdW-DF2's tests of this slab with Cl, CO and an adatom, a finer k-mesh than the energies' moved an energy of adsorption by up to 0.04 eV (2.3%), a wider cell (where the site was the same) by 0.009 eV (0.5%), and more held layers by 0.06 eV (3.7%), where the percentages are of those energies' mean size.", "method": "Plane-wave PAW DFT in our DFT code. rev-vdW-DF2 made the structures and vibrations, from starts that learned potentials proposed, and r²SCAN+rVV10, optB88-vdW and RPBE are single points on those structures. optB88-vdW is close kin to rev-vdW-DF2, so their agreement shows little. RPBE has no dispersion, so it binds large fragments too weakly, to the slab and to each other. A star marks what is adsorbed. Energies are electronic, with no zero-point energy unless they say so. PET-MAD ran with D3 dispersion. The slab is Al32Rh32, with its lowest 32 atoms held, in a cell of 1.01 nm² by 25 Å, with a dipole correction. Its k-mesh is 2×2 shifted for structures and 3×3 for energies, which are extrapolated from a Gaussian smearing of 0.2 eV. Each energy had a search for lower electronic states. rev-vdW-DF2's also tested for a magnet, and the other methods have spin only where it found one. In a bond or a structure the slab's atoms are marked (s) and the layer's (l), and z is from the slab's highest atom under the layer alone. Atoms count as bonded within 1.22 times the sum of their covalent radii plus 0.1 Å, and hollows of different stacking aren't told apart. Wavenumbers are with the slab held still, so by the reduced mass the stretch of a bond to one of its atoms is too low, by up to about half where that atom is much the lighter. The layer is held still too, so the stretch of a heavy atom's bond to one of its light atoms can be several times too low. The layer's copies are spectators, and whatever the equation names is added to them. Every structure has that same count, which stay whole on the slab but are arranged anew, and its energy is taken against the layer alone, as its own search arranged it, which needn't be the lowest way. What is added can squeeze the spectators into the rest of a small cell, which can cost more than on a wide face at this coverage. Only a metal atom that is added, bare or in a complex, may bond to spectators, and not if one of its ligands is their like. Any other bond to one counts as another species, and so as another step. Whether such a layer would form, or last at a process's temperature, isn't tested here. Each reactant and product is at its lowest found, in a cell of its own with the whole layer. But Rh(CH2CHCH2)(CO)2* was sought by landing the free molecule, so a lower form may lie behind a barrier. A path may pass through such a form, and the values still count from the given one.", "the_layer_alone_in_rev-vdW-DF2": {"copies_by_their_bonds": {"C to 1 Rh": 2}}, "search": "The learned potential PET-MAD began 32 scans, tried tops in 64 further arrangements of the spectators, and refined the lowest. DFT tried 2 of its lowest paths, and a lower one may exist. Moves between sites, of the spectators too, are taken to be faster than the step.", "known_errors": ["Against 15 barriers of small molecules on Ru, Rh, Ir and NiAl, derived from measurements (three are those of functionals that match molecular beams, one of them RPBE), the mean absolute error was 0.41 eV (46% of the mean size) in rev-vdW-DF2, 0.50 (55%) in r²SCAN+rVV10, 0.35 (39%) in optB88-vdW and 0.16 (18%) in RPBE. On average rev-vdW-DF2 put the 7 from the gas 0.56 eV (77%) too low, the 5 splittings on the surface 0.29 eV (31%) too low and the 3 recombinations 0.28 eV (22%) too high. In rev-vdW-DF2, 29 differences between them of over 0.2 eV (0.87 on average) were 58% off, and 86% had the right sign. So rev-vdW-DF2 missed our pass mark (0.2 eV and 25%, with differences under 50% off and 85% right in sign). RPBE met it. Trends between faces are barely tested. No measured case had a halogen, a precursor or a large ligand, or was on Mo or a silicide.", "In all 26 whole reactions that were checked against tabulated enthalpies (of metal halides, carbonyls and RuO₄), all four methods put the way from the gaseous precursor to the film too far uphill, by a mean 1.6 to 1.9 eV a molecule (47% to 57% of the mean size). Their spread doesn't show this error, and how it's shared among the steps is unknown.", "That check is of clean faces. Among spectators only two values were checked, water's binding among O on Ru and CO's barrier to burning among O on Rh (with 0.44 of a layer, against the measured 0.5), and the mean absolute error was 0.18 eV (20% of the mean size) in rev-vdW-DF2, 0.33 (37%) in r²SCAN+rVV10, 0.18 (21%) in optB88-vdW and 0.27 (30%) in RPBE. These are too few for a pass.", "A lower arrangement may exist. A fragment that is no step's reactant has seldom had such a start.", "Of 161 random states and tops on covered faces, a search twice as long from another seed found one lower by over 0.1 eV for 29 (18%), by 1.12 eV at most, and only a higher one for 25. It found one for 1 of the 2 that had none.", "In 14 random cases with no spin in the narrower cells, VASP's r²SCAN+rVV10 gave the saddles' heights over their two ends within 0.008 eV of this program's on average (1.0% of their mean size), and 0.04 eV at worst."], "outcome": "The top is a saddle that was converged on DFT's forces, with a negative curvature along its mode. DFT relaxations from its two sides gave the structures before and after it. Those could stop at 0.05 eV/Å, so either may be a shelf and no true minimum.", "top_above_the_reactants_eV": {"covered": {"rev-vdW-DF2": 0.61, "r²SCAN+rVV10": 0.68, "optB88-vdW": 0.52, "RPBE": 0.54, "range": "0.16 eV, 27% of their mean size (0.16 eV without RPBE)"}, "clean": {"rev-vdW-DF2": 0.53, "r²SCAN+rVV10": 0.51, "optB88-vdW": 0.51, "RPBE": 0.77}}, "top_above_the_free_molecule_eV": {"covered": {"rev-vdW-DF2": -2.46, "r²SCAN+rVV10": -2.85, "optB88-vdW": -2.58, "RPBE": -0.31, "range": "2.54 eV, 124% of their mean size (0.39 eV without RPBE)", "signs": "agree"}, "clean": {"rev-vdW-DF2": -2.42, "r²SCAN+rVV10": -2.82, "optB88-vdW": -2.38, "RPBE": -0.69}}, "rise_of_the_top_from_the_clean_face_eV": {"rev-vdW-DF2": -0.04, "r²SCAN+rVV10": -0.03, "optB88-vdW": -0.2, "RPBE": 0.39, "range": "0.59 eV, 358% of their mean size (0.17 eV without RPBE)", "signs": "differ, but only by RPBE's"}, "entrance": "PET-MAD pressed the molecule through the layer onto the slab and lifted it off in several ways, and DFT relaxed only the highest point of the lowest one or two, with the height of its centre held and springs that keep its bonds from stretching far, which can raise it. A point whose layer then moved by over 0.8 Å is passed over, so the easiest way in may be lower. It lay 6.9 Å from the slab, and at -0.11 eV against the free molecule in rev-vdW-DF2. So no clear barrier over the gas was seen, but the potential may hide one further in. The layer moved by up to 0.3 Å in that relaxation, so a point further in may lie higher.", "rates": {"about": "By transition-state theory, at kT/h over the highest in free energy of the top and the two sides, with no tunnelling, diffusion or count of equivalent paths. Where two fragments meet, a constant is per site, and is to be multiplied by both coverages. The adsorbate's atoms vibrate harmonically on a rigid slab, with imaginary modes and those under 50 cm⁻¹ raised to that, which understates the entropy of what is loosely bound. They leave out the layer's own vibrations and the entropy of its arrangements. The products apart have no energy here, so no rise to them is counted.", "°C": [200, 300, 400], "forward": {"rev-vdW-DF2_zero_point_change_to_the_top_eV": -0.03, "rev-vdW-DF2_prefactor_over_the_top_at_300_°C_per_s": "2.2e+13", "log10_rate_constant_per_s": {"rev-vdW-DF2": [7.1, 8.2, 9.0], "r²SCAN+rVV10": [6.4, 7.6, 8.5], "optB88-vdW": [8.1, 9.0, 9.7], "RPBE": [7.9, 8.9, 9.6], "range": [1.7, 1.4, 1.2], "range_without_RPBE": [1.7, 1.4, 1.2]}}, "from_the_gas": {"about": "Of an ideal gas that is trapped at every collision, and then either leaves or takes this step, on 15 sites a nm². It assumes a free way to where the path begins, which may be a ready hole in the layer, so the real chance may be orders of magnitude lower.", "collisions_per_site_and_s_at_10_Pa": [5700.0, 5200.0, 4800.0], "log10_chance_per_collision_if_the_way_in_is_free": {"rev-vdW-DF2": [0.0, 0.0, 0.0], "r²SCAN+rVV10": [0.0, 0.0, 0.0], "optB88-vdW": [0.0, 0.0, 0.0], "RPBE": [-3.2, -3.7, -4.0], "range": [3.2, 3.7, 4.0], "range_without_RPBE": [0.0, 0.0, 0.0]}}}, "in_rev-vdW-DF2": {"apart": {"Rh(CH2CHCH2)(CO)2*": "Rh to 2 Al and 2 Rh; C to 1 Rh (×3)"}, "along_the_path": {"before": {"eV_against_the_top_on_the_structures_mesh": -0.4, "parting_Rh1–C7_Å": 2.27, "bonded": "Rh to 2 Al and 2 Rh; C to 1 Rh (×3)"}, "top": {"eV_against_the_top_on_the_structures_mesh": 0.0, "parting_Rh1–C7_Å": 3.52, "bonded": "Rh to 2 Al and 2 Rh; C to 1 Rh (×3)"}, "after": {"eV_against_the_top_on_the_structures_mesh": -0.21, "parting_Rh1–C7_Å": 4.3, "bonded": "Rh to 2 Al and 2 Rh; C to 1 Rh (×3); C to 1 Al (×2)"}}, "at_the_top": {"bonds_to_the_slab_Å": {"Rh1–Al(s)": [2.38, 2.39], "Rh1–Rh(s)": [2.75, 2.76], "C2–Rh(s)": [2.23], "C10–Rh(s)": [2.02], "C12–Rh(s)": [2.03]}, "own_bonds_Å": {"C2–C5": 1.47, "C5–C7": 1.35, "Rh1–C10": 2.03, "C10–O11": 1.18, "Rh1–C12": 2.03, "C12–O13": 1.18}, "bader_charge_e": -1.52, "bader_charges_e": {"Rh1": -0.62, "C2": -0.15, "C5": -0.04, "C7": -0.07, "C10": 0.77, "O11": -1.11, "C12": 0.78, "O13": -1.11}, "work_function_eV": {"the_layer_alone": 4.48, "with_it": 4.71}, "wavenumbers_cm-1": "37i 77 94 100 105 121 124 157 166 207 215 229 283 343 377 388 412 423 438 468 631 687 832 914 958 1005 1061 1174 1266 1374 1413 1575 1778 1798 2920 2986 3037 3043 3141", "to_the_nearest_spectators_Å": ["H4–H(l) 2.26", "O13–H(l) 2.50"], "structure_Å": "Rh1 0.00 0.00 1.68; C2 0.09 -4.29 2.12; H3 0.23 -5.37 2.30; H4 0.97 -3.77 2.50; C5 -1.15 -3.84 2.77; H6 -2.02 -4.51 2.66; C7 -1.30 -2.72 3.51; H8 -0.47 -2.04 3.70; H9 -2.26 -2.47 3.97; C10 1.60 -1.21 2.01; O11 2.05 -1.61 3.02; C12 -1.44 1.40 1.99; O13 -1.73 1.99 2.97; Al(s) 0.92 1.28 -0.11; Al(s) -0.93 -1.32 -0.09; Rh(s) -1.79 1.26 0.00; Rh(s) 1.77 -1.27 -0.01; Rh(s) -0.06 -3.77 -0.04; H(l) 2.73 -4.15 3.87; H(l) -3.48 0.34 3.67"}}, "run_times": ["a search for a fragment's layers with the learned potential PET-MAD (168 atoms): 3,981 s on 16 vCPUs (AMD EPYC).", "anneals by molecular dynamics, and relaxations with a learned potential, and not DFT (90 atoms): 134 s on one shared H100.", "relaxations with a learned potential, and not DFT (90 atoms): 1 s on one shared H100.", "rev-vdW-DF2 relaxation of a slab in our DFT code, 5 runs (90 atoms): 82 to 245 s each on 16 vCPUs (AMD EPYC).", "rev-vdW-DF2 single point on a slab in our DFT code, with a search for lower electronic states, 3 runs (90 to 103 atoms): 20 to 344 s each on 16 vCPUs (AMD EPYC, Intel Xeon).", "a search for a fragment's poses with the learned potential PET-MAD (77 atoms): 790 s on 16 vCPUs (AMD EPYC).", "a search for a step's saddles with the learned potential PET-MAD, 2 runs (77 to 103 atoms): 1,242 to 2,618 s each on 16 vCPUs (AMD EPYC, Intel Xeon).", "a search for a fragment's poses among spectators with the learned potential PET-MAD (103 atoms): 873 s on 16 vCPUs (AMD EPYC).", "rev-vdW-DF2 search for a saddle and its ends in our DFT code, with the learned potential PET-MAD choosing the steps (103 atoms): 4,253 s on 16 vCPUs (Intel Xeon).", "r²SCAN+rVV10 single point on a slab in our DFT code, with a search for lower electronic states, 2 runs (90 to 103 atoms): 136 to 142 s each on 16 vCPUs (AMD EPYC).", "optB88-vdW single point on a slab in our DFT code, with a search for lower electronic states, 2 runs (90 to 103 atoms): 42 to 56 s each on 16 vCPUs (AMD EPYC).", "RPBE single point on a slab in our DFT code, with a search for lower electronic states, 2 runs (90 to 103 atoms): 46 s each on 16 vCPUs (AMD EPYC, Intel Xeon).", "rev-vdW-DF2 force constants of an adsorbate by finite differences in our DFT code, 3 runs (103 atoms): 383 to 961 s each on 16 vCPUs (Intel Xeon)."]}